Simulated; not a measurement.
{"property": "binding of a point defect to a dislocation", "host": "GaAs", "host_structure": "zinc-blende", "dislocation": "perfect 60° dislocation", "burgers_vector": "1/2⟨110⟩, 4.01 Å long", "line": "⟨110⟩", "glide_plane": "{111}", "core": "Ga core", "form": "glide set, with a 5/7 ring and a single period (rings as seen along the line)", "defect": "interstitial Cu", "series": ["Interstitials at the perfect 60° dislocation (Ga core) in GaAs, by defect", "Interstitial Cu at the dislocations of GaAs, by dislocation"], "definition": "The defect's energy in the perfect crystal less that at its best place found at the core, each over the same cell without it, so that a positive value means attraction. The defect is defined by the atoms added and removed, and may take any shape. The main value has the Fermi level at the middle of each method's own gap, and on each side the charge that HSE06 makes stable there, among those found. The cores' own bands keep their filling.", "cell": "A periodic cell of 576 atoms, 16.0 Å long along the line, has two straight dislocations of opposite sign. Each lies 20 Å from the nearest other, and the cell was strained to cancel its mean stress, except along the line. They were begun undissociated, and the cell is too small for widely split partials. The two cores are chemically unlike, and can carry opposite charges, which shifts each one's electrostatic potential. One dislocation takes the defect.", "method": "Plane-wave PAW DFT in our DFT code, at 0 K, with no vibrations or spin–orbit coupling. Every run has a cutoff of 330 eV (the middle of its fade, and below the program's default for many elements), with our DFT code's larger frozen core for As, and Gaussian smearing of 0.01 eV. r²SCAN relaxed the structures, at its own lattice. The values in HSE06 and a dielectric-dependent r²SCAN hybrid (8.6% exact exchange, which is 1/ε∞ in r²SCAN) are single points on those. Each supercell's energy follows our DFT code's search for lower electronic states, magnetic ones included. The reference is a perfect supercell of 576 atoms with the same length along the line. Forces are under 0.02 eV/Å, at the k-point (¼, ¼, ¼). Charged cells have Kumagai and Oba's correction, with r²SCAN's static permittivity (a mean of 13.7), and the two cells are aligned by the potential at the atoms farthest from the cores. A charge counts only where our own test finds its carriers bound to the defect, and not spread through the cell or along a core. A carrier that only a hybrid's own relaxation would trap is missed.", "search": "At the core the learned potential PET-MAD made 96 relaxations, from unlike hollows and other places and from random leaps. At each charge of the main search another learned potential relaxed 76 starts. In 312 more in all, the interstitial had changed places with a near atom. DFT relaxed 34 structures: the lowest of those, and at other charges its own lowest and some with a bond opened, and some for their likeness to the crystal's best. The perfect crystal was searched likewise, with 15 in DFT.", "known_errors": "This kind of calculation missed its small check against measurements. In Si, r²SCAN binds neutral O 44% and neutral B 90% more strongly than measured, and neutral Au 53% more weakly, though measurements average over sites. A weaker check of sites, mostly against images of nitride alloys, passed with 9 of 10: in eight cases in GaN, AlN and diamond (four from one experiment) r²SCAN puts the solute on the observed side of the core, as its size alone would, and in GaN it picks the dislocation that gathers more Al, but not the one that gathers more Mg. Binding energies in other hosts, and the charge levels, are unchecked. In 15 repeats, a cell with 1.8 times the atoms changed r²SCAN's binding by 0.025 eV (3%) on average, and by up to 0.08 eV (20%) for a charged dopant in GaAs. In 5, a longer line changed it by 0.016 eV (1%) on average. In 29 random cases, two searches from different seeds, one twice as wide and neither with exchanges of atoms, gave main values within 0.05 eV in 25. For a vacancy and an interstitial in SiC they differed by 0.6 and 0.7 eV (19 and 66%). In 6 cases the energy at some charge differed by over 0.1 eV, so the other charges and the levels are less sure. On 67 bindings in 14 semiconductors, r²SCAN in VASP differed by 0.024 eV (2%) on average, and at most by 0.18 eV (43%), for Cu in InP. That leaves out five in which VASP ended in another spin state, and those in which it gave no value. In 58 tests of r²SCAN, PBEsol and RPBE on small cells, these settings gave forces within 0.5% of those at 600 eV with the default cores.", "doubts": ["A charged defect's binding here includes the electrostatic potential of a charged line, which depends on the distance to the other core, and in a real crystal on its screening."], "charge": {"at_the_core": -1, "in_the_perfect_crystal": 1}, "binding_energy_eV": {"r²SCAN": 0.6, "HSE06": 0.4, "dielectric-dependent r²SCAN hybrid": 0.53}, "agreement": "All find attraction. They span 0.20 eV, or 39% of their mean size.", "by_charge": {"+3": {"r²SCAN at the core": "leaves holes in a band", "r²SCAN in the perfect crystal": "leaves holes in a band"}, "+1": {"r²SCAN at the core": "4 Ga + 2 As at 2.53–2.65 Å, 0.0 μB", "r²SCAN in the perfect crystal": "4 As + 6 Ga at 2.50–2.89 Å, 0.0 μB", "binding_eV": {"r²SCAN": 0.36, "HSE06": 0.21}}, "0": {"r²SCAN at the core": "4 Ga + 2 As at 2.49–2.64 Å, 1.0 μB", "r²SCAN in the perfect crystal": "4 Ga + 3 As at 2.46–2.85 Å, 1.0 μB, and metastable, as freeing carriers to a band gains 0.54 eV"}, "−1": {"r²SCAN at the core": "2 As + 4 Ga at 2.36–2.83 Å, 0.0 μB", "r²SCAN in the perfect crystal": "4 As + 1 Ga at 2.28–2.52 Å, 0.0 μB, and metastable, as freeing carriers to a band gains 0.47 eV"}, "−2": {"r²SCAN at the core": "3 Ga + 1 As at 2.35–2.43 Å, 1.0 μB, but not stable while the clean core is neutral, so the core itself may hold these carriers", "r²SCAN in the perfect crystal": "not calculated"}, "−3": {"r²SCAN at the core": "4 As + 1 Ga at 2.43–2.69 Å, 0.0 μB, but not stable while the clean core is neutral, so the core itself may hold these carriers", "r²SCAN in the perfect crystal": "leaves electrons in a band"}}, "charge_levels": {"about": "Transitions between the charges that count, in eV above the perfect crystal's valence edge, so with no shallow, hydrogen-like ones. HSE06 has only the charges that r²SCAN makes stable in or near its gap, at the core or in the crystal. The core's are given only within the window in which the clean core stays neutral, as judged by the clean array's bands and by opening or forming a bond to trap two carriers, with like trials of one.", "r²SCAN": {"crystal's_gap": 0.96, "in_the_perfect_crystal": "none found", "window": [0.16, 0.72], "at_the_core": {"+1/0": 0.31, "0/−1": 0.39}, "binding_eV_with_the_Fermi_level_at_the_window's_ends": [0.36, 1.09]}, "HSE06": {"crystal's_gap": 1.36, "in_the_perfect_crystal": "none found", "window": [0.17, 1.08], "at_the_core": {"+1/0": 0.57, "0/−1": 0.61}, "binding_eV_with_the_Fermi_level_at_the_window's_ends": [0.21, 1.19]}}, "by_place": {"about": "r²SCAN's binding at each unlike place that it relaxed, with the charge +1 there and in the perfect crystal.", "columns": ["x from the core's middle (Å)", "y", "the clean site's volume (% over the crystal's)", "nearest atoms", "binding (eV)"], "rows": [[0.9, -0.8, 9.8, "4 Ga + 2 As at 2.53–2.65 Å", 0.36], [0.7, 1.0, 4.3, "2 As + 4 Ga at 2.41–2.88 Å", 0.28], [1.4, -3.1, 10.6, "2 As + 2 Ga at 2.30–2.62 Å", 0.27], [0.1, -4.6, 9.7, "3 As + 3 Ga at 2.42–2.61 Å", 0.16], [4.3, -1.2, 1.7, "4 As + 5 Ga at 2.47–3.05 Å", 0.16], [-2.0, -4.6, 7.3, "3 As + 3 Ga at 2.44–2.68 Å", 0.16], [-2.1, -4.6, 7.3, "3 As + 3 Ga at 2.47–2.70 Å", 0.1], [2.7, 5.5, -4.8, "4 As + 6 Ga at 2.46–3.01 Å", 0.06]]}, "structures_in_r²SCAN": {"about": "Of the main states. Atoms are given in Å from the guest, with z along the line, and at the core y normal to {111}. The crystal's nearest neighbours are 2.45 Å apart. An interstitial's clean site is the six nearest atoms of the clean cell. A Löwdin charge depends on its basis, and suits only a comparison of the two places.", "clean_core": {"period_ang": 4.01, "in_8.02_ang_of_line": {"rings_of_3_4_5_or_7_atoms": {"5": 2, "7": 6}, "atoms_without_their_four_usual_neighbours": {"Ga bonded to 2 As and 1 Ga": 2, "Ga bonded to 3 As and 1 Ga": 2}}, "shortest_and_longest_bonds_ang": {"Ga–As": [2.38, 2.65], "Ga–Ga": [2.42, 2.42]}, "least_and_greatest_bond_angle_deg": [93, 143]}, "at_the_core": {"ang_from_the_core's_middle": 0.9, "side": "the extra half-plane's (compressed)", "clean_site's_Voronoi_volume_percent_over_the_crystal's": 4.3, "electron's_potential_energy_at_the_clean_site_over_the_far_atoms'_eV": -0.01, "nearest_atoms": "2 As + 4 Ga at 2.36–2.83 Å", "host_atoms_that_moved_over_0.3_bonds": 1, "Lowdin_charge_e": 0.82, "moment_added_to_the_cell_muB": 0.0, "charge_correction_eV": 0.06, "atoms": ["Cu 0.00 0.00 0.00", "As -0.68 2.24 0.27", "Ga -0.20 -0.46 2.36", "Ga -0.41 0.18 -2.47", "As -2.19 -1.13 0.98", "Ga 2.12 -0.10 1.70", "Ga 2.01 -0.06 -2.00", "As 3.13 -1.19 -0.21", "Ga 1.51 3.18 0.15", "Ga -3.52 -0.28 -1.08", "As 2.59 2.30 -1.87", "As -2.31 -1.14 -3.04", "Ga -1.80 3.18 -1.63", "As 2.56 2.28 2.10", "Ga -1.65 -3.55 1.29", "Ga -1.80 3.03 2.32", "Ga 2.32 -3.57 -0.37", "As -0.25 -4.22 -0.64", "As -0.68 2.30 -3.64"]}, "in_the_perfect_crystal": {"nearest_atoms": "4 As + 6 Ga at 2.50–2.89 Å", "host_atoms_that_moved_over_0.3_bonds": 0, "Lowdin_charge_e": 0.84, "moment_added_to_the_cell_muB": 0.0, "charge_correction_eV": 0.05, "atoms": ["Cu 0.00 0.00 0.00", "As 2.36 0.82 0.00", "As -1.18 0.82 -2.04", "As -1.18 0.82 2.05", "As 0.00 -2.51 0.00", "Ga 1.17 1.65 -2.04", "Ga 1.17 1.65 2.04", "Ga -2.36 1.65 0.00", "Ga 2.35 -1.67 0.00", "Ga -1.18 -1.67 -2.04", "Ga -1.18 -1.67 2.04"]}}, "run_times": ["r²SCAN relaxation of the host alone in the dipole's cell, with a search for lower electronic states, in our DFT code (576 atoms): 45 s on one H200.", "a search of a defect's sites and shapes, with the learned potential PET-MAD, 2 runs (576 atoms): 294 to 612 s each on 16 vCPUs (AMD EPYC, Intel Xeon).", "r²SCAN relaxation of the defect in the dipole's cell, with a search for lower electronic states, in our DFT code, 34 runs (577 atoms): 65 to 180 s each on one H100.", "relaxations with a learned potential, and not DFT, 18 runs (577 atoms): 5 to 37 s each on one shared H100.", "r²SCAN relaxation of the host after the guest has left, in the dipole's cell, with a search for lower electronic states, in our DFT code, 3 runs (576 atoms): 60 to 69 s each on one H100.", "HSE06 single point of the defect in the dipole's cell, with a search for lower electronic states, in our DFT code, 5 runs (577 atoms): 126 to 140 s each on one H100.", "HSE06 single point of the host alone in the dipole's cell, with a search for lower electronic states, in our DFT code (576 atoms): 92 s on one H200.", "r²SCAN relaxation of carriers that the clean core traps, in the dipole's cell, with a search for lower electronic states, in our DFT code, 5 runs (576 atoms): 67 to 129 s each on one H100.", "r²SCAN relaxation of carriers that the clean core traps, in the dipole's cell, with a search for lower electronic states, in our DFT code (576 atoms): 73 s on one H200.", "dielectric-dependent r²SCAN hybrid single point of the defect in the dipole's cell, with a search for lower electronic states, in our DFT code (577 atoms): 150 s on one H100.", "dielectric-dependent r²SCAN hybrid single point of the host alone in the dipole's cell, with a search for lower electronic states, in our DFT code (576 atoms): 111 s on one H200.", "r²SCAN relaxation of the host alone in the perfect supercell, with a search for lower electronic states, in our DFT code (576 atoms): 41 s on one H100.", "r²SCAN relaxation of the defect in the perfect supercell, with a search for lower electronic states, in our DFT code, 15 runs (577 atoms): 62 to 213 s each on one H100.", "HSE06 single point of the defect in the perfect supercell, with a search for lower electronic states, in our DFT code, 2 runs (577 atoms): 121 to 126 s each on one H100.", "HSE06 single point of the host alone in the perfect supercell, with a search for lower electronic states, in our DFT code (576 atoms): 87 s on one H200.", "dielectric-dependent r²SCAN hybrid single point of the defect in the perfect supercell, with a search for lower electronic states, in our DFT code (577 atoms): 144 s on one H100.", "dielectric-dependent r²SCAN hybrid single point of the host alone in the perfect supercell, with a search for lower electronic states, in our DFT code (576 atoms): 114 s on one H200."]}